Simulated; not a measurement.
{"formula": "U3Co2Ge7", "space_group": "Cmmm", "property": "orbital make-up of the electronic states", "method": {"name": "r²SCAN, with Löwdin's projections of the states", "program": "our DFT code", "known_error": "In our tests on 61 crystals, our DFT code and VASP agreed within 0.05 eV on a centre and 1 point on a share nine times in ten, but another choice of orbitals often changes a share by 10 to 60% of itself, and typically moves a centre by 0.1 eV, or by 0.3 for an early metal's d and 0.7 for a metal's p."}, "notes": ["Our DFT code projects the states on free atoms' orbitals, made orthogonal by Löwdin's method, and our own script averages over energy, so counts and shares are approximate.", "A shell's centre is the mean energy of the middle 80% of its filled states, over all its element's atoms, and its marks are the means around their 10% and 90% points. Its count includes its share of the bonds, so a formally empty shell has one too.", "Energies are from the Fermi level, and states are counted down to −12 eV, or −17 for U 6d, Ge 4s and Ge 4p. A shell may have gaps between its marks, so its centre is a mean and needn't be a level. Weight in a distant band can pull a mark far out, and the centre too.", "In reality the 5f states of U are much changed by spin–orbit coupling and by correlation, which are left out, so their figures are only a rough guide.", "Densities of states are of both spins, and are converged to about 5%, except beside narrow peaks and in dips. Those at the Fermi level are averaged over about 0.1 eV, so beside a steep edge they take in its tail.", "The rest of the states lies in shells that aren't named, such as most elements' outer s, or in no orbital, as between the atoms. Most metals' empty p shells aren't projected on, so their neighbours' counts and shares take in part of that weight.", "The d shell of U is wide enough to take in part of the neighbours' states, so its weight in the filled states and at the Fermi level can be too high.", "The remaining notes are on the crystal's structure and ground state.", "A partly filled 5f shell has several states in r²SCAN, and a calculation can end in one that is up to 0.1 eV per atom above the lowest, with another gap and another ranking of the magnetic orders. In our tests, r²SCAN's volumes for metals with moments on uranium ran from 4% too small to 7% too large.", "DFT can miss strong correlation in the 5f bands of uranium, so the real states at the Fermi level may be quite different.", "r²SCAN can give a metal moments that are too large, or that the real one lacks, and can choose the wrong order."], "caution": "The crystal's structure or ground state is in some doubt; see the notes after the results.", "structure": {"cell": {"a": 4.115, "b": 25.443, "c": 4.163}, "sites": [["U", "2a", 0, 0, 0], ["U", "4j", 0, 0.3165, 0.5], ["Co", "4i", 0, 0.129, 0], ["Ge", "2c", 0.5, 0, 0.5], ["Ge", "4i", 0, 0.2196, 0], ["Ge", "4i", 0, 0.4125, 0], ["Ge", "4j", 0, 0.0883, 0.5]], "relaxed_in": "r²SCAN", "starting_structure": "a calculated one from the Materials Project"}, "values": {"filled_shells": {"U 6d": {"electrons_per_atom": 2.8, "centre_eV": -3.55, "lower_mark_eV": -9.3, "upper_mark_eV": -0.7}, "U 5f": {"electrons_per_atom": 3.0, "centre_eV": -0.77, "lower_mark_eV": -2.3, "upper_mark_eV": -0.3}, "Co 3d": {"electrons_per_atom": 8.0, "centre_eV": -2.08, "lower_mark_eV": -3.8, "upper_mark_eV": -0.8}, "Ge 4s": {"electrons_per_atom": 1.3, "centre_eV": -8.81, "lower_mark_eV": -11.1, "upper_mark_eV": -4.5}, "Ge 4p": {"electrons_per_atom": 2.5, "centre_eV": -3.39, "lower_mark_eV": -7.5, "upper_mark_eV": -1.1}}, "states_at_the_fermi_level_per_eV_per_atom": 0.4, "mean_states_per_eV_per_atom_in_ranges_from_the_fermi_level": {"−1.5 to 0 eV": 0.99, "−0.3 to 0 eV": 0.51, "0 to 0.3 eV": 0.54, "0 to 1.5 eV": 1.14}, "shares_at_the_fermi_level_percent": {"U 5f": 50, "Co 3d": 17, "Ge 4p": 16, "U 6d": 13, "Ge 4s": 2, "the rest": 2}, "states_at_the_fermi_level_per_eV_per_atom_of_its_element": {"U 6d": 0.21, "U 5f": 0.81, "Co 3d": 0.41, "Ge 4s": 0.016, "Ge 4p": 0.11}}, "ground_state": {"method": "r²SCAN", "program": "our DFT code", "energy_above_hull_meV_per_atom": 0, "magnetic_order": "antiferromagnetic"}, "notes_on_the_results": {"notes": ["Within 1.5 eV of the Fermi level the density of states, per eV and atom and averaged over about 0.1 eV, is highest (1.96) at +1.45 eV. Within 1.5 eV of the Fermi level it is lowest (0.40) at the Fermi level.", "The remaining notes are on the crystal's structure and ground state.", "The ground state's moments on uranium are the spins alone, without the orbital moments that spin–orbit coupling brings. The real moments on uranium, and their order, may be quite different, and in many such metals they vanish.", "In its magnetic order, a distortion strains the crystal by up to 0.4% and shifts atoms by up to 0.04 Å, which is averaged out in the structure that is given."]}, "run_times": {"this_property": ["Our DFT code, r²SCAN single point with density of states (24 atoms, 405 k-points, 2,048-point k-mesh for the density of states, spin-polarised): 21 min on 16 vCPUs (AMD EPYC)."]}}